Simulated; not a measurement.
{"film": "amorphous InGaZnO₄ of low density (5.24 g/cm³)", "defect": "one added H", "series": "Added H atoms in amorphous InGaZnO₄ of low density (5.24 g/cm³), from site to site", "method": "Plane-wave PAW DFT in our DFT code, at the one k-point (¼, ¼, ¼) and at the film's own fixed lattice. r²SCAN found the structures, with the middle of a smooth cutoff at 330 eV in the searches and then at 540 eV. HSE06, DD-PBE0 and HISS are single points at those structures, at 510 eV. DD-PBE0 has 1/ε∞ = 0.307 of exact exchange, by the film's calculated ε∞, and HISS is a double range-separated hybrid. An even number of electrons was relaxed without spin, and then tested for a lower magnetic state in r²SCAN, but in the hybrids only at saddles with a narrow gap. \"HSE06, relaxed\" is no single point, but has each structure converged again in HSE06. At each charge DFT relaxed starting structures about the site, and for a full shell that stayed there a learned potential proposed more. The lowest form at the site was taken, which needn't be the lowest in the cell. Where hops were searched, it then settled, step by step, into any lower minimum that it reaches with its electrons kept, either over less than 0.2 eV or, if that minimum is no hop away, by a way no higher than its lowest hop. Values are for the settled form unless they say otherwise. H was searched throughout one sphere, of radius 3.5 Å about an O, so its forms lie at different places. At +1 it's a hydroxyl. At −1 it was searched as H⁻ on metal, and separately as a hydroxyl beside two electrons that metals trap within 4.2 Å of the H, and a level takes the lower of those in each method unless it says otherwise. That second search mostly began by drawing two metals together as the O between them made way. It had no learned potential, hops or settling, so how fast its form arises is unknown, and charge 0 wasn't started from it. A hop moves an O or H by over 1.5 Å to another site, or changes what an H is bonded to. It keeps any trapped electrons at every minimum and saddle on its way, and in r²SCAN has a barrier back of at least 0.15 eV. Its barrier is r²SCAN's highest saddle over the start, with no zero-point energy or correction for images. Where it has several, those within 0.1 eV of that one were tested too, and some lower ones, as where its prefactor is large. Its rate adds the waiting time over any of them that lengthens the wait by a quarter or more in some method. An untested one may still be the slowest. A rate is along that one way, and counts no time in any minimum but the start. A hop's end may fall further. A single hop may be undone, so these aren't the activation energies of diffusion. Climbing-image nudged elastic bands (NEBs) ran towards the likeliest neighbouring minima. A saddle was sought at each hump, and any that converged was relaxed down both sides, until saddles, or NEBs with no hump, joined the two ends, or a few rounds had run. The lowest hops found are given, with each sort of end in turn. Rates are from harmonic transition-state theory with quantum modes and no thermal expansion, times Skodje and Truhlar's tunnelling factor for a parabolic barrier. A prefactor is one saddle's rate divided by exp(−barrier/kT), so it includes the zero-point energy, which the barrier leaves out. Every method's rate has r²SCAN's prefactor, in which any other mode within 15 cm⁻¹ of zero counts as 15. The modes are the whole cell's, at the lower cutoff. Structures and charges are r²SCAN's. In, Ga and Zn count as bonded to O within 2.65, 2.35 and 2.5 Å, and to H within 2.45, 2.2 and 2.25. A bond to O is broken or made if it passes that by 0.15 Å on both sides. Coordinates are in Å from the O, the vacant site, the H or the middle of two H.", "film's_making": "The film is modelled by 8 cubic, periodic and stoichiometric cells of 168 atoms, with no surface and no hydrogen of their own. A learned potential cooled each from a melt, at 10 K/ps from 1,900 to 700 K, in a swollen box that it then released, which left it less dense, with wider voids. r²SCAN relaxed the cells to zero pressure, though a cube keeps a shear stress of about 1 GPa, and aged them: it put a vacancy (neutral, and +2) or a proton at each O, or a hydride beside each metal atom, relaxed, undid that and relaxed again, and kept any form that was over 0.04 eV lower with no O–O or metal–metal bond. A wider search can still find lower ones. A sputtered or ALD film isn't made so, and its structure may differ.", "known_errors": "At 34 sites r²SCAN's search was repeated with twice the effort and another seed. Of their 50 lowest barriers, 37 stayed within 0.05 eV. The rest moved by a median of 24%, and three several-fold, mostly as the defect began in another form. At the full cutoff and with opposite finite differences, 12 hops' r²SCAN prefactors moved by 0.08 of a decade (root mean square; 20%), but the harmonic approximation itself wasn't tested. Converged again in cells eight times as large, in r²SCAN at the lower cutoff, 61 barriers moved by 0.10 eV (root mean square; 12% of their mean), and most where the defect rearranges the film widely. Nine more had saddles whose filled level lay over r²SCAN's conduction edge or within 0.3 eV of it, and at least four of those ionised. Even with their electrons kept at the defect, the nine fell by 25% on average (17% in HSE06 at those structures), and two by over 75%. At the same structures, 31 r²SCAN barriers differed in VASP by 0.05 eV (root mean square; 6%). Against the RPA at the same structures, 36 barriers of defects with H were on average 12% lower in r²SCAN, and 7 to 8% in HSE06 and DD-PBE0, while HISS's scattered by 12%. For 24 of bare vacancies, the root mean square difference was 5% in HSE06 and DD-PBE0, 10% in r²SCAN and 14% in HISS. ", "lab_check": "We found no measurement of single hops in a film, or of H⁻'s, so only H⁺'s long-range diffusion was tested. For H⁺ in crystalline In₂O₃, HSE06's diffusivity at 450 °C was 6 times the measured one, within our bar of 30 times, but its activation energy was 44% (0.21 eV) too high, which misses our bar of 25%. In amorphous InGaZnO₄, HSE06's diffusivity (a geometric mean of eight cells) was off from four measured ones by a factor of 12 (from the logarithms' root mean square), within the bar of 30, being about 12 times too low at 100 °C and 19 times too high at 400. Its activation energy was 54% (0.44 eV) over the slope through those four, which misses the bar of 25%, and the other methods' were 46 to 68% over. The search was widened after the first comparison, in which HSE06 had a factor of 14 and 61%. The four are from one study, by way of a later paper's figure, of films rich in H whose ratio we took to be 1:1:1, and don't lie on one line: deuterium's slope up to 200 °C is 0.89 eV, and H's from 300 °C is 1.29. In crystalline ZnO, where we set no bar as measured slopes disagree, HSE06's diffusivity at 300 °C was about 85 times two measured ones, which traps may lower. Models of films' anneals and transistors' drift that were built on like calculations have missed their tests against measurements.", "cell": {"atoms": "In24 Ga24 Zn24 O96", "side_Å": 13.49, "film's_density_g/cm³": 5.24}, "site": "cell 6, site 143, an O that was chosen at random, apart from its cell's others", "charges": [{"charge": "+1", "start": {"hydrogen_is": "a hydroxyl", "hydrogen": [{"nearest_O_Å": 0.972, "next_O_Å": 2.24, "between_those_O_Å": 3.12, "nearest_O's_metals": "Ga at 1.88 Å (4 O), Zn at 2.17 Å (4 O)", "Bader_charge_e": 0.6}]}, "search": "13 relaxations at neighbouring places, 26 NEBs and 34 saddles", "hops": [{"hop": "the proton moves to another O", "saddles_on_the_way": 2, "at_the_highest": "a rearrangement on the way", "H_moves_Å": [4.3], "film's_change": {"furthest_move": "Zn by 1.00 Å", "move_over_0.5_Å": "1 Zn and 1 O", "bonds_broken": "2 Zn–O", "bonds_made": "1 Zn–O"}, "saddle": {"its_unstable_mode_moves_most": "O", "hydrogen": [{"nearest_O_Å": 0.988, "next_O_Å": 2.02, "between_those_O_Å": 2.89, "nearest_O's_metals": "Ga at 1.88 Å (4 O), Ga at 1.95 Å (4 O)", "Bader_charge_e": 0.64}], "moving_O's_metals": "Ga at 1.80 Å (4 O), Zn at 1.89 Å (3 O)", "atoms_within_3.5_Å_of_the_moving_O_xyz": "O 0.00 0.00 0.00; Ga -0.46 -1.48 0.92; Zn 1.29 1.15 -0.78; H -1.47 0.11 -1.38; Zn -0.15 0.86 2.67; O -1.02 -0.83 2.57; O -1.71 0.06 -2.34; O -1.95 -2.20 -0.11; O 0.88 1.53 -2.62; O 2.94 1.34 0.20; O 0.50 -1.55 -2.87; Ga -0.02 0.15 -3.31; Zn -0.92 -2.53 -1.94; O 0.38 -3.04 1.42; Zn 2.82 0.52 1.93", "imaginary_wavenumber_cm⁻¹": 76}, "end": {"hydrogen_is": "a hydroxyl", "hydrogen": [{"nearest_O_Å": 0.986, "next_O_Å": 1.98, "between_those_O_Å": 2.79, "nearest_O's_metals": "Ga at 1.89 Å (4 O), Ga at 1.96 Å (4 O)", "Bader_charge_e": 0.63}]}, "end_over_the_start_eV": {"r²SCAN": 0.2, "HSE06": 0.17, "DD-PBE0": 0.18, "HISS": 0.15, "HSE06, relaxed": 0.18}, "barrier_eV": {"r²SCAN": 0.6, "HSE06": 0.54, "DD-PBE0": 0.54, "HISS": 0.48, "HSE06, relaxed": 0.54}, "barrier's_range_across_methods": {"eV": 0.12, "percent_of_their_mean": 22}, "zero-point_change_eV": -0.01, "rates": {"100 °C": {"prefactor_THz": 16.0, "log10_of_the_rate_per_second": {"r²SCAN": 5.1, "HSE06": 5.9, "DD-PBE0": 5.9, "HISS": 6.7, "HSE06, relaxed": 5.9}, "range_in_decades": 1.6, "H's_rate_over_D's": 1.1}, "250 °C": {"prefactor_THz": 16.0, "log10_of_the_rate_per_second": {"r²SCAN": 7.4, "HSE06": 8.0, "DD-PBE0": 8.0, "HISS": 8.6, "HSE06, relaxed": 8.0}, "range_in_decades": 1.2, "H's_rate_over_D's": 1.1}, "400 °C": {"prefactor_THz": 16.0, "log10_of_the_rate_per_second": {"r²SCAN": 8.7, "HSE06": 9.2, "DD-PBE0": 9.2, "HISS": 9.6, "HSE06, relaxed": 9.2}, "range_in_decades": 0.9, "H's_rate_over_D's": 1.1}}}, {"hop": "the proton moves to another O", "saddles_on_the_way": 1, "H_moves_Å": [3.79], "film's_change": {"furthest_move": "Zn by 1.12 Å", "move_over_0.5_Å": "2 Zn", "bonds_broken": "2 Zn–O", "bonds_made": "2 Zn–O"}, "saddle": {"its_unstable_mode_moves_most": "H", "hydrogen": [{"nearest_O_Å": 1.175, "next_O_Å": 1.31, "between_those_O_Å": 2.47, "nearest_O's_metals": "Zn at 1.89 Å (3 O), In at 2.14 Å (5 O), Zn at 2.21 Å (3 O)", "Bader_charge_e": 0.6}], "atoms_within_3.5_Å_of_the_moving_H_xyz": "H 0.00 0.00 0.00; O 0.36 0.30 1.08; O -0.54 -0.02 -1.19; Zn 1.86 0.98 0.16; Zn -1.69 1.08 0.82; Ga -1.65 -1.43 -0.81; O -2.32 -0.67 0.75; Zn 0.17 1.14 -2.59; O 1.83 1.59 -1.67; In 0.84 -1.08 2.64; O -0.84 -2.99 -0.34; O 1.94 -2.28 1.31; O -1.45 2.86 0.77", "imaginary_wavenumber_cm⁻¹": 885}, "end": {"hydrogen_is": "a hydroxyl", "hydrogen": [{"nearest_O_Å": 0.976, "next_O_Å": 1.88, "between_those_O_Å": 2.84, "nearest_O's_metals": "Zn at 1.97 Å (4 O), In at 2.07 Å (5 O)", "Bader_charge_e": 0.58}]}, "end_over_the_start_eV": {"r²SCAN": 0.25, "HSE06": 0.21, "DD-PBE0": 0.21, "HISS": 0.21, "HSE06, relaxed": 0.21}, "barrier_eV": {"r²SCAN": 1.08, "HSE06": 1.06, "DD-PBE0": 1.1, "HISS": 1.16}, "barrier's_range_across_methods": {"eV": 0.09, "percent_of_their_mean": 9}, "zero-point_change_eV": -0.12, "rates": {"100 °C": {"prefactor_THz": 1600.0, "log10_of_the_rate_per_second": {"r²SCAN": 0.6, "HSE06": 0.9, "DD-PBE0": 0.3, "HISS": -0.4}, "range_in_decades": 1.3, "H's_rate_over_D's": 4.6}, "250 °C": {"prefactor_THz": 470.0, "log10_of_the_rate_per_second": {"r²SCAN": 4.2, "HSE06": 4.4, "DD-PBE0": 4.1, "HISS": 3.5}, "range_in_decades": 0.9, "H's_rate_over_D's": 3.0}, "400 °C": {"prefactor_THz": 250.0, "log10_of_the_rate_per_second": {"r²SCAN": 6.3, "HSE06": 6.5, "DD-PBE0": 6.2, "HISS": 5.7}, "range_in_decades": 0.7, "H's_rate_over_D's": 2.4}}, "notes": ["At the saddle, relaxing in HSE06 led to another structure, with a move of 0.6 Å, so that has no value."]}, {"hop": "the proton moves to another O", "saddles_on_the_way": 1, "H_moves_Å": [2.07], "film's_change": {"furthest_move": "Zn by 0.88 Å", "move_over_0.5_Å": "2 Zn and 2 O", "bonds_broken": "1 Zn–O", "bonds_made": "3 Zn–O"}, "saddle": {"its_unstable_mode_moves_most": "H", "hydrogen": [{"nearest_O_Å": 1.186, "next_O_Å": 1.24, "between_those_O_Å": 2.41, "nearest_O's_metals": "Ga at 1.84 Å (4 O), Zn at 1.92 Å (4 O)", "Bader_charge_e": 0.64}], "atoms_within_3.5_Å_of_the_moving_H_xyz": "H 0.00 0.00 0.00; O -0.46 -1.03 0.36; O 0.69 1.00 -0.27; Zn 0.96 -1.08 1.66; Zn -0.57 1.92 -1.39; Ga -1.87 -2.04 0.97; Zn -1.46 0.40 2.80; In 1.73 2.73 0.15; O 0.26 -0.26 3.25; O -0.94 1.26 -3.05; O 2.87 -0.98 1.70", "imaginary_wavenumber_cm⁻¹": 785}, "end": {"hydrogen_is": "a hydroxyl", "hydrogen": [{"nearest_O_Å": 0.989, "next_O_Å": 1.77, "between_those_O_Å": 2.75, "nearest_O's_metals": "Zn at 2.01 Å (3 O), In at 2.08 Å (5 O)", "Bader_charge_e": 0.62}]}, "end_over_the_start_eV": {"r²SCAN": 0.9, "HSE06": 0.86, "DD-PBE0": 0.84, "HISS": 0.86, "HSE06, relaxed": 0.87}, "barrier_eV": {"r²SCAN": 1.13, "HSE06": 1.1, "DD-PBE0": 1.08, "HISS": 1.06, "HSE06, relaxed": 1.1}, "barrier's_range_across_methods": {"eV": 0.06, "percent_of_their_mean": 6}, "zero-point_change_eV": -0.09, "rates": {"100 °C": {"prefactor_THz": 270.0, "log10_of_the_rate_per_second": {"r²SCAN": -0.8, "HSE06": -0.4, "DD-PBE0": -0.1, "HISS": 0.1, "HSE06, relaxed": -0.5}, "range_in_decades": 0.8, "H's_rate_over_D's": 5.1}, "250 °C": {"prefactor_THz": 89.0, "log10_of_the_rate_per_second": {"r²SCAN": 3.1, "HSE06": 3.4, "DD-PBE0": 3.6, "HISS": 3.7, "HSE06, relaxed": 3.3}, "range_in_decades": 0.6, "H's_rate_over_D's": 3.2}, "400 °C": {"prefactor_THz": 50.0, "log10_of_the_rate_per_second": {"r²SCAN": 5.3, "HSE06": 5.5, "DD-PBE0": 5.6, "HISS": 5.7, "HSE06, relaxed": 5.4}, "range_in_decades": 0.5, "H's_rate_over_D's": 2.5}}}]}, {"charge": "−1", "start": {"hydrogen_is": "H on metal", "hydrogen": [{"nearest_O_Å": 2.689, "its_metals": "Zn at 1.64 Å (3 O), Zn at 1.80 Å (3 O)", "Bader_charge_e": -0.43}]}, "search": "81 relaxations at neighbouring places, 43 NEBs and 48 saddles", "ionising": "It can give electrons to the conduction band, as it becomes a hydroxyl. In r²SCAN the lowest such way found has its top 1.21 eV over the start. That is only an upper bound, and has no rate, since the band lies well over its true edge at this k-point.", "hops": [{"hop": "H moves among the metals", "saddles_on_the_way": 1, "H_moves_Å": [3.21], "film's_change": {"furthest_move": "Zn by 1.09 Å", "move_over_0.5_Å": "2 Zn and 1 O", "bonds_made": "1 Zn–O"}, "saddle": {"its_unstable_mode_moves_most": "H", "hydrogen": [{"nearest_O_Å": 2.434, "its_metals": "Zn at 1.69 Å (4 O), Zn at 1.99 Å (4 O)", "Bader_charge_e": -0.44}], "atoms_within_3.5_Å_of_the_moving_H_xyz": "H 0.00 0.00 0.00; Zn 0.75 1.14 -1.00; Zn -0.55 -1.26 -1.45; O -2.24 -0.64 -0.71; O 2.44 0.47 0.19; O 1.35 -1.05 -1.86; O -0.93 1.74 -1.97; In 2.24 -1.66 -0.05; Zn 1.93 1.00 1.96; Ga -2.53 0.93 -1.59", "imaginary_wavenumber_cm⁻¹": 45}, "end": {"hydrogen_is": "H on metal", "hydrogen": [{"nearest_O_Å": 2.644, "its_metals": "Zn at 1.84 Å (4 O), In at 1.86 Å (5 O)", "Bader_charge_e": -0.44}]}, "end_over_the_start_eV": {"r²SCAN": -0.33, "HSE06": -0.26, "DD-PBE0": -0.26, "HISS": -0.19, "HSE06, relaxed": -0.25}, "barrier_eV": {"r²SCAN": 0.4, "HSE06": 0.49, "DD-PBE0": 0.5, "HISS": 0.58}, "barrier's_range_across_methods": {"eV": 0.18, "percent_of_their_mean": 36}, "zero-point_change_eV": -0.05, "rates": {"100 °C": {"prefactor_THz": 10.0, "log10_of_the_rate_per_second": {"r²SCAN": 7.6, "HSE06": 6.4, "DD-PBE0": 6.3, "HISS": 5.1}, "range_in_decades": 2.4, "H's_rate_over_D's": 1.2}, "250 °C": {"prefactor_THz": 7.8, "log10_of_the_rate_per_second": {"r²SCAN": 9.0, "HSE06": 8.2, "DD-PBE0": 8.1, "HISS": 7.3}, "range_in_decades": 1.7, "H's_rate_over_D's": 1.1}, "400 °C": {"prefactor_THz": 6.9, "log10_of_the_rate_per_second": {"r²SCAN": 9.8, "HSE06": 9.2, "DD-PBE0": 9.1, "HISS": 8.5}, "range_in_decades": 1.3, "H's_rate_over_D's": 1.1}}, "notes": ["At the saddle, a run in relaxed HSE06 failed."]}, {"hop": "from H on metal to a hydroxyl", "saddles_on_the_way": 1, "H_moves_Å": [1.5], "film's_change": {"furthest_move": "Zn by 1.58 Å", "move_over_0.5_Å": "3 Zn and 1 O", "bonds_broken": "1 In–O and 1 Zn–O", "bonds_made": "1 Ga–O and 1 Zn–O"}, "saddle": {"its_unstable_mode_moves_most": "H", "hydrogen": [{"nearest_O_Å": 1.248, "next_O_Å": 2.79, "between_those_O_Å": 3.15, "nearest_O's_metals": "Ga at 1.88 Å (4 O), Zn at 2.02 Å (4 O), Zn at 2.06 Å (4 O)", "Bader_charge_e": 0.19}], "atoms_within_3.5_Å_of_the_moving_H_xyz": "H 0.00 0.00 0.00; O 1.04 0.16 0.67; Zn -1.04 -0.10 -1.38; Zn -0.11 1.34 1.85; Ga 2.06 0.73 -0.81; Zn 1.22 -1.84 1.13; O 1.10 0.96 -2.38; O 1.52 -2.34 -0.67; O -2.08 2.01 1.44; O -0.75 0.20 3.21", "imaginary_wavenumber_cm⁻¹": 950}, "end": {"hydrogen_is": "a hydroxyl", "hydrogen": [{"nearest_O_Å": 0.98, "next_O_Å": 2.71, "between_those_O_Å": 2.8, "nearest_O's_metals": "Ga at 1.91 Å (4 O), Zn at 2.15 Å (4 O), Zn at 2.27 Å (4 O)", "Bader_charge_e": 0.53}], "trapped_electrons": {"of_the_highest_filled_level": "Zn with 2 O has 28% (and gains 0.77 e), Zn with 3 O has 17% (and gains 0.33 e)", "closest_of_those_metals": "Zn–Zn at 2.49 Å, against 5.71 in the perfect film"}}, "end_over_the_start_eV": {"r²SCAN": 0.97, "HSE06": 0.95, "DD-PBE0": 1.02, "HISS": 1.15, "HSE06, relaxed": 0.94}, "barrier_eV": {"r²SCAN": 1.41, "HSE06": 1.51, "DD-PBE0": 1.61, "HISS": 1.8, "HSE06, relaxed": 1.51}, "barrier's_range_across_methods": {"eV": 0.38, "percent_of_their_mean": 24}, "zero-point_change_eV": -0.09, "rates": {"100 °C": {"prefactor_THz": 1900.0, "log10_of_the_rate_per_second": {"HSE06": -5.1, "DD-PBE0": -6.5, "HISS": -9.0, "HSE06, relaxed": -5.1}, "range_in_decades": 3.9, "H's_rate_over_D's": 2.5}, "250 °C": {"prefactor_THz": 920.0, "log10_of_the_rate_per_second": {"HSE06": 0.4, "DD-PBE0": -0.6, "HISS": -2.4, "HSE06, relaxed": 0.5}, "range_in_decades": 2.8, "H's_rate_over_D's": 1.8}, "400 °C": {"prefactor_THz": 680.0, "log10_of_the_rate_per_second": {"HSE06": 3.5, "DD-PBE0": 2.8, "HISS": 1.4, "HSE06, relaxed": 3.6}, "range_in_decades": 2.2, "H's_rate_over_D's": 1.6}}, "notes": ["At the saddle, in r²SCAN, the highest filled level lies over the conduction edge or within 0.3 eV of it, so in a larger cell the band may take its electrons.", "At the end, in r²SCAN, the highest filled level lies over the conduction edge or within 0.3 eV of it, so in a larger cell the band may take its electrons."]}], "notes": ["It also shifts to and from a neighbouring place, over less than 0.2 eV and with too low a barrier back to count as a hop."]}], "note_on_the_runs": "A run of rough relaxations has up to four, with the time of all and the steps of the longest.", "run_times": ["rough r²SCAN relaxations of a search, in our DFT code, 28 runs (169 atoms): 107 to 835 s each on 8 vCPUs (AMD EPYC, Intel Xeon).", "rough r²SCAN bands, with their saddles and descents, in our DFT code, 69 runs (169 atoms): 125 to 3,201 s each on 8 vCPUs (AMD EPYC).", "r²SCAN saddle search and single point, in our DFT code, 6 runs (169 atoms): 274 to 389 s each on 8 vCPUs (AMD EPYC).", "single points in HSE06, DD-PBE0, HISS, with the search for lower states, in our DFT code, 10 runs (169 atoms): 40 to 106 s each on one H200.", "HSE06 saddle search and single point, in our DFT code, 4 runs (169 atoms): 36 to 79 s each on one H200.", "r²SCAN relaxation and single point, in our DFT code, 5 runs (169 atoms): 219 to 356 s each on 8 vCPUs (AMD EPYC).", "HSE06 relaxation and single point, in our DFT code, 5 runs (169 atoms): 24 to 32 s each on one H200.", "the whole cell's rough r²SCAN force constants, by finite differences, in our DFT code, 7 runs (169 atoms): 191 to 231 s each on one H200."]}